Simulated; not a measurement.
{"formula": "Na5Au3", "space_group": "I4/mcm", "property": "electric field gradients and quadrupole couplings", "method": {"name": "r²SCAN", "program": "dft", "known_error": "These runs use's own PAW data, which differ from the ground state's."}, "notes": ["The gradients are for atoms at rest. Vzz is the tensor's principal value of largest size. A coupling is the size of eQVzz/h, for the isotope's tabulated quadrupole moment Q (Stone, IAEA, INDC(NDS)-0833, 2021). A site's number counts its element's sites in the structure's order.", "Spin–orbit coupling is left out, which can move the gradients at and beside Au. In our tests it moved some heavy elements' by next to nothing, and Bi's in Bi₂Se₃ by over half."], "caution": "Some of these results are doubtful; see the notes after them.", "values": {"sites": {"Na1": {"Vzz_1e21_V_per_m2": 1.4, "asymmetry": 0.0, "isotope": "23Na", "quadrupole_coupling_size_MHz": 3.52, "highest_NQR_line_MHz": 1.76}, "Na2": {"Vzz_1e21_V_per_m2": 0.3, "asymmetry": 0.97, "isotope": "23Na", "quadrupole_coupling_size_MHz": 0.753, "highest_NQR_line_MHz": 0.432}, "Au1": {"Vzz_1e21_V_per_m2": -35.2, "asymmetry": 0.0, "Vzz_axis": "along c (towards a neighbouring Au)", "isotope": "197Au", "quadrupole_coupling_size_MHz": 466, "highest_NQR_line_MHz": 233}, "Au2": {"Vzz_1e21_V_per_m2": 2.29, "asymmetry": 0.78, "Vzz_axis": "at right angles to c", "isotope": "197Au", "quadrupole_coupling_size_MHz": 30.3, "highest_NQR_line_MHz": 16.6}}}, "structure": {"cell": {"a": 11.632, "c": 5.452}, "sites": [["Na", "4b", 0, 0.5, 0.25], ["Na", "16k", 0.0824, 0.2181, 0], ["Au", "4a", 0, 0, 0.25], ["Au", "8h", 0.1615, 0.6615, 0]], "relaxed_in": "r²SCAN", "starting_structure": "a calculated one from the Alexandria database"}, "ground_state": {"method": "r²SCAN", "program": "dft", "energy_above_hull_meV_per_atom": 27, "magnetic_order": "none"}, "notes_on_the_results": {"notes": ["At Au1, a coarser mesh of k-points changes the gradient by 9%.", "At Au2, a coarser mesh of k-points changes the gradient by 25%.", "By Löwdin's projections in the DFT code, Au1's d orbitals hold 9.85 electrons, and dxy + dx²−y² − (dxz + dyz)/2 − dz² is +0.08, with z along the axis of Vzz; Au2's d orbitals hold 9.92 electrons, and dxy + dx²−y² − (dxz + dyz)/2 − dz² is 0.00, with z along the axis of Vzz. These counts move charge from anions to cations, so they compare only between sites with like neighbours, and to about 0.03 electron. A positive imbalance makes Vzz more positive, but uneven p orbitals, which aren't counted, often outweigh it.", "The gradient at Au1 and Au2 is less sure than the known error says. Those of linear gold(I) were 11 to 38% too small, and those of square-planar gold(III) up to 1.9 mm/s off, most of all where the measured one is near zero.", "At Na1 and Na2, a coarser mesh of k-points may change the gradient by up to a quarter, or by 0.04 × 10²¹ V/m² where it is small.", "Where the asymmetry is near 1, Vzz's sign and axis say little."]}, "run_times": {"this_property": ["r²SCAN single point with electric field gradients (16 atoms, 648 k-points): 69 s on 4 vCPUs (Intel Xeon).", "r²SCAN single point with electric field gradients on a coarser k-mesh as a check (16 atoms, 320 k-points): 69 s on 4 vCPUs (Intel Xeon).", "r²SCAN single point (16 atoms, 320 k-points): 16 s on 16 vCPUs (Intel Xeon).", "Together these used 13 vCPU-minutes."]}}